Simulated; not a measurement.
{"formula": "CaRu2Al10", "space_group": "Cmcm", "property": "Mössbauer parameters", "of": {"nucleus": "99Ru"}, "method": {"name": "r²SCAN", "program": "dft", "known_error": "In our tests its isomer shifts missed 11 measured ones by 0.06 mm/s on average, of a range of 1.9."}, "notes": ["The parameters are for atoms at rest. Velocities are for the γ ray of 89.4 keV. The coupling is eQVzz, for the excited level's tabulated quadrupole moment Q of +231 mb (Stone, IAEA, INDC(NDS)-0833, 2021).", "The isomer shift is against Ru metal, from the density at the nucleus by a straight line that is fitted to the measured shifts of 11 sites. Four of those are complex ions, which we calculated in salts of our own choice. We haven't compared this nucleus's calculated couplings with measured ones."], "values": {"sites": {"Ru": {"isomer_shift_mm_per_s": -0.33, "quadrupole_coupling_mm_per_s": 0.25, "Vzz_1e21_V_per_m2": 3.23, "asymmetry": 0.53, "Vzz_axis": "at 60° to its shortest bond (to Al)"}}}, "structure": {"cell": {"a": 9.063, "b": 10.247, "c": 9.089}, "sites": [["Ca", "4c", 0, 0.1244, 0.25], ["Ru", "8d", 0.25, 0.25, 0], ["Al", "8e", 0.2267, 0, 0], ["Al", "8f", 0, 0.1578, 0.5997], ["Al", "8f", 0, 0.3763, 0.0463], ["Al", "8g", 0.151, 0.6291, 0.25], ["Al", "8g", 0.2255, 0.3634, 0.25]], "relaxed_in": "r²SCAN", "starting_structure": "a calculated one from the Alexandria database"}, "ground_state": {"method": "r²SCAN", "program": "dft", "energy_above_hull_meV_per_atom": 0, "magnetic_order": "none"}, "notes_on_the_results": {"notes": ["By Löwdin's projections, Ru's d orbitals hold 7.70 electrons, and dxy + dx²−y² − (dxz + dyz)/2 − dz² is +0.04, with z along the axis of Vzz. These counts move charge from anions to cations, so they compare only between sites with like neighbours, and to about 0.03 electron. A positive imbalance makes Vzz more positive, but uneven p orbitals, which aren't counted, often outweigh it."]}, "run_times": {"this_property": ["r²SCAN single point with electric field gradients, 2 runs (26 atoms): 12 s (128 k-points) and 15 s (256 k-points) on 16 vCPUs (AMD EPYC).", "r²SCAN single point (26 atoms, 240 k-points): 17 s on 16 vCPUs (AMD EPYC).", "Together these used 12 vCPU-minutes."]}}